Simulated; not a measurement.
{"formula": "BiCuIO6", "space_group": "C2/c", "property": "magnetic ground state among collinear orders", "method": {"name": "r²SCAN", "program": "dft", "known_error": "On insulators without a U in our tests, it told rightly whether a magnet has a net moment or is an antiferromagnet in 124 of 135, missed measured ordered moments by 0.4 μB on average, and gave an order to 9 of 22 that really have none. Its competing phases and elements may have used any of our builds. Put on one zero, their energies agreed within 0.13 meV per atom in nine of ten, but about one magnetic run in fifty ended in another state."}, "notes": ["The moments are spins alone, and a site's is that within a sphere whose radius is about 0.4 of its atom's shortest bond.", "A label such as O3 counts that element's sites, in the structure's order.", "The values with spin–orbit coupling rest on a further run, with no atom moved and the spins started along c. All the others leave it out."], "caution": "Some of these results are doubtful; see the notes after them.", "values": {"magnetic_order": "antiferromagnetic", "kind_of_order_is_decided_in_this_method": false, "net_moment_μB_per_formula_unit": 0.0, "site_moments_μB": {"Cu": [0.68, -0.68], "O3": [0.06, -0.06], "O1": [0.08, -0.08]}, "with_spin_orbit": {"sizes_of_spin_moments_μB": {"Cu": 0.68}}, "without_it_on_the_same_k_points": {"sizes_of_spin_moments_μB": {"Cu": 0.68}}, "list_of_orders_from_another_structure_or_filling": [{"order": "spins opposed in 2/3 of the Cu–Cu pairs at 5.23 Å and half at 5.79 Å", "energy_meV_per_magnetic_atom": -9.3}, {"order": "parallel spins", "energy_meV_per_magnetic_atom": 0}, {"order": "spins opposed in 2/3 of the Cu–Cu pairs at 5.23 Å and 2/3 at 5.79 Å", "energy_meV_per_magnetic_atom": 6.3}, {"order": "spins opposed in none of the Cu–Cu pairs at 5.23 Å and half at 5.79 Å", "energy_meV_per_magnetic_atom": 6.9}, {"order": "the ground state's order (spins opposed in none of the Cu–Cu pairs at 5.23 Å and all at 5.79 Å)", "energy_meV_per_magnetic_atom": 16.8}]}, "structure": {"cell": {"a": 5.383, "b": 8.832, "c": 9.851, "beta": 91.82}, "sites": [["Bi", "4a", 0, 0, 0], ["Cu", "4e", 0, 0.326, 0.25], ["I", "4e", 0, 0.6613, 0.25], ["O", "8f", 0.1279, 0.4988, 0.3589], ["O", "8f", 0.1482, 0.1984, 0.8671], ["O", "8f", 0.2006, 0.1692, 0.3494]], "relaxed_in": "r²SCAN", "starting_structure": "a calculated one from the Alexandria database"}, "ground_state": {"method": "r²SCAN", "program": "dft", "energy_above_hull_meV_per_atom": 6}, "notes_on_the_results": {"notes": ["The lowest orders lie so close that the rougher and the final runs rank them differently, so the kind of order isn't decided.", "By their coarse meshes of k-points, the list's energies can be several meV off.", "The runs in the list of orders had another structure, spin state or filling of the orbitals than the ground state, so their energies don't measure the coupling of its spins.", "The crystal's relaxation began in space group P-31c with 18 atoms in the primitive cell, and didn't keep that symmetry.", "Spins are parallel out to 5.38 Å, and opposed in all of the Cu–Cu pairs at 5.70 Å and in all at 5.81 Å. The spins form alternating (001) layers, 4.9 Å apart.", "This is the lowest state found from nine collinear starts. The list's distances and energies, per Cu, are from rougher runs with fewer k-points, on the structure to which parallel spins first relaxed. With the two compared states relaxed and with the full k-points, this state lies 1.7 meV per Cu below parallel spins. The order that is lowest in the list was relaxed too, and ended clearly higher. The list leaves out further states, from +8.6 up. In the list, the states at 0, +6.3, +6.9 and +16.8 are metals.", "This order ends lower than in the list, after a relaxation that strains the crystal by up to 3.5% and shifts atoms by up to 0.15 Å.", "Parallel spins gain 184 meV per Cu on leaving the crystal's symmetry, under which the electrons share a degenerate level's orbitals equally. That comes from filling some of those orbitals rather than others, together with the distortion, and mostly from the filling if the atoms hardly move. The comparison of the orders allows for it.", "Without a U, the gap in r²SCAN of a compound with moments on an open d shell can be several times too narrow."]}}